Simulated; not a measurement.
{"formula": "Cs2Np3O8(SeO3)2", "space_group": "P-1", "property": "relaxed structure and formation energy", "method": {"name": "r²SCAN+U (U = 1 eV on Np)", "program": "dft", "known_error": "On 18 oxides and halides of Np and Pu in our tests, each left out of the fit of its elements' energies, it missed measured formation enthalpies by 0.04 eV per atom on average, but, partly against estimated enthalpies, it put some halides 0.05 to 0.27 too low."}, "notes": ["A learned potential took the relaxation's first steps, and DFT finished it. No distortion of lower symmetry was looked for, except any that an order of spins or orbitals brings, so the crystal may be unstable against one.", "The values with spin–orbit coupling rest on a further run, with no atom moved and the spins started along c. All the others leave it out.", "The hull is built from a list of measured and predicted phases of these elements, in the same method. Most of those were relaxed by a learned potential and then loosely by DFT, which in a few left the potential's cell as it was.", "The energies of the metals with a U, and of O₂, F₂ and Cl₂, each have a shift that is fitted to measured formation enthalpies.", "A label such as Np1 counts that element's sites, in the structure's order.", "The formation energy is relative to bcc Cs, Np's fitted energy, trigonal Se and O₂'s fitted energy.", "Our list of phases has no other structure of this formula, so none was compared.", "The moments on neptunium are the spins alone, without the orbital moment, which opposes the spin and is usually as large or larger. The real moments on neptunium, and their order, may be quite different, or they may vanish.", "Neptunium has no stable isotope, so this crystal is radioactive.", "The formation energy isn't corrected for spin–orbit coupling.", "In our tests on NpO₂ and PuO₂, the gap in r²SCAN+U was 0.9 to 1.4 eV too narrow (against the measured gaps in McCleskey et al., J. Appl. Phys. 113, 013515, 2013).", "With spin–orbit coupling a gap in r²SCAN+U is usually too narrow, so it needn't be nearer the real one than the gap without.", "r²SCAN+U can choose the wrong magnetic order, or give one to a crystal that really has none."], "caution": "Some of these results are doubtful; see the notes after them.", "structure": {"cell": {"a": 6.92, "b": 7.72, "c": 8.672, "alpha": 112.11, "beta": 99.17, "gamma": 100.64}, "sites": [["Cs", "2i", 0.2902, 0.6533, 0.1927], ["Np", "1a", 0, 0, 0], ["Np", "2i", 0.4057, 0.8099, 0.7754], ["Se", "2i", 0.1446, 0.3196, 0.4423], ["O", "2i", 0.0289, 0.7381, 0.7477], ["O", "2i", 0.0539, 0.1771, 0.9162], ["O", "2i", 0.2359, 0.5604, 0.4994], ["O", "2i", 0.3157, 0.9794, 0.0238], ["O", "2i", 0.3209, 0.2214, 0.355], ["O", "2i", 0.3713, 0.9824, 0.6918], ["O", "2i", 0.4299, 0.6261, 0.8492]], "relaxed_in": "r²SCAN+U (U = 1 eV on Np)", "before_relaxation": {"source": "a guess, made by putting other elements into another crystal's structure, and relaxing or resizing it with learned potentials", "space_group": "P-1", "cell": {"a": 6.966, "b": 7.819, "c": 8.749, "alpha": 113.17, "beta": 100.08, "gamma": 99.19}, "sites": [["Cs", "2i", 0.2973, 0.6487, 0.1954], ["Np", "1a", 0, 0, 0], ["Np", "2i", 0.4029, 0.8129, 0.7746], ["Se", "2i", 0.1562, 0.3259, 0.448], ["O", "2i", 0.024, 0.7542, 0.7449], ["O", "2i", 0.0394, 0.1798, 0.9203], ["O", "2i", 0.2189, 0.5646, 0.501], ["O", "2i", 0.3156, 0.9892, 0.0232], ["O", "2i", 0.3459, 0.2484, 0.3659], ["O", "2i", 0.3738, 0.9851, 0.6907], ["O", "2i", 0.421, 0.6282, 0.8471]]}}, "values": {"formation_energy_eV_per_atom": -2.329, "energy_above_hull_meV_per_atom": 0, "band_gap_eV": 1.85, "gap_is_direct": false, "least_direct_gap_eV": 1.87, "density_g_per_cm3": 5.53, "volume_Å3_per_atom": 19.44, "magnetic_order": "ferrimagnetic", "kind_of_order_is_decided_in_this_method": false, "net_moment_μB_per_formula_unit": 1.0, "band_gap_with_spin_orbit_eV": 1.43, "dimensions_of_bonding": 3, "is_polar": false, "nearest_neighbours_Å": {"Se–O": 1.69, "Np–O": 1.77, "Cs–O": 3.02}, "neighbours": {"Cs": "12 O at 3.02 to 4.10 Å [1 more O at 4.33 Å]", "Np1": "6 O (2 at 1.78, 2 at 2.20 and 2 at 2.42 Å, the nearest two 180° apart) [2 more O at 3.13 Å]", "Np2": "7 O (2 at 1.77 to 1.79 and 5 at 2.24 to 2.52 Å, the nearest two 177° apart) [distorted NpO₇ pentagonal bipyramid]", "Se": "3 O (2 at 1.69 and 1 at 1.72 Å) [SeO₃ trigonal pyramid]", "O1": "1 Se at 1.72 Å, 2 Np at 2.42 and 2.52 Å and 1 Cs at 3.65 Å", "O2 and O7": "1 Np at 1.78 to 1.79 Å and 2 Cs at 3.11 to 3.44 Å", "O3": "1 Se at 1.69 Å, 1 Np at 2.37 Å and 1 Cs at 3.06 Å", "O4": "3 Np (1 at 2.20, 1 at 2.24 and 1 at 2.31 Å) and 1 Cs at 3.35 Å", "O5": "1 Se at 1.69 Å and 1 Np at 2.36 Å", "O6": "1 Np at 1.77 Å and 2 Cs at 3.02 and 3.99 Å"}, "shortest_distances_of_other_pairs_Å": {"Np–Np": 3.72, "Cs–Se": 4.03}, "lowest_mixture_of_other_formulas": [{"formula": "Np2O5", "space_group": "C2/c", "share_of_atoms": 0.333, "formation_energy_eV_per_atom": -3.232, "structure_is_from": "the Materials Project"}, {"formula": "Cs2SeO4", "space_group": "Pnma", "share_of_atoms": 0.267, "formation_energy_eV_per_atom": -1.646, "structure_is_from": "the Materials Project"}, {"formula": "Cs2(NpO2)2(SeO4)3", "space_group": "P-42_1m", "share_of_atoms": 0.219, "formation_energy_eV_per_atom": -1.815, "structure_is_from": "OQMD"}, {"formula": "Np3O4(SeO3)3", "space_group": "Pbca", "share_of_atoms": 0.181, "formation_energy_eV_per_atom": -2.22, "structure_is_from": "the Materials Project"}], "energy_above_that_mixture_meV_per_atom": -13}, "notes_on_the_results": {"notes": ["Through its 6 O, Np1 shares edges with 2 Np, and corners with 2 Np (Np–O–Np 128°) and 2 Se. Through its 7 O, Np2 shares edges with 2 Np, and corners with 1 Np and 3 Se. Through its 3 O, Se shares corners with 4 Np. That count leaves out Cs.", "The magnetic order is undecided, since the lowest states are too close to rank with confidence.", "Occupations of the f shells' natural orbitals, out of 1 for each spin, with U = 1 eV on Np: Np1, majority 1.00, 0.62, 0.29, 0.26, 0.17, 0.08, 0.06 and minority 0.57, 0.25, 0.23, 0.13, 0.07, 0.06, 0.01; Np2, majority 1.00, 0.62, 0.27 × 2, 0.13, 0.10, 0.05 and minority 0.58, 0.24 × 2, 0.11, 0.08, 0.05, 0.02. These 5f orbitals are found without spin–orbit coupling, which would mix them, so the real states are combinations of them.", "The electrons with a U may settle in several states, and this is the lowest that a search found in this cell.", "The band gap runs from the top of the valence bands at Γ in the minority spin to the bottom of the conduction bands at the zone-boundary point k = (0.5, 0, −0.5) in the other. The least direct gap within one spin lies at the zone-boundary point k = (0.5, 0, −0.5). Here k is in the reciprocal axes of the conventional cell."]}, "run_times": {"relaxation_and_ground_state": ["The learned potential PET-OMat, first guess at the structure, which DFT may not use (21 atoms): 17 s on 4 vCPUs (AMD EPYC).", "r²SCAN+U single point, 30 runs (spin-polarised): from 23 s (42 atoms, 9 k-points, light settings) to 5.8 min (21 atoms, 96 k-points) on 16 vCPUs, summing to 37 min.", "r²SCAN+U single point, 3 runs (21 atoms, light settings): from 63 s to 2.9 min (both of those: 12 k-points, spin-polarised) on 4 vCPUs (Intel Xeon), summing to 5.9 min.", "r²SCAN+U search for the lowest filling of the orbitals, 2 runs (21 atoms, 8 k-points, spin-polarised, light settings): 3.0 to 3.5 min each on 4 vCPUs (Intel Xeon).", "r²SCAN+U relaxation (21 atoms, 36 k-points, spin-polarised, 12 steps): 7.2 min on 16 vCPUs (Intel Xeon).", "r²SCAN+U single point with band energies, 3 runs (21 atoms, spin-polarised): from 2.1 min (18 k-points, bands at 17 k-points) to 11 min (96 k-points, bands at 38 k-points) on 16 vCPUs (Intel Xeon), summing to 19 min.", "r²SCAN+U+SOC single point with band energies (21 atoms, 18 k-points, bands at 17 k-points): 8.5 min on 16 vCPUs (Intel Xeon).", "r²SCAN+U+SOC single point with band energies (21 atoms, 18 k-points, with a search for the band edges over many further k-points): 63 min on 32 vCPUs (Intel Xeon).", "Together these used 53 vCPU-hours."]}}